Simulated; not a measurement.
{"formula": "CuMgNiF6", "space_group": "P4_2nm", "property": "electric field gradients and quadrupole couplings", "method": {"name": "r²SCAN+U (U = 3 eV on Cu and 2.4 eV on Ni)", "program": "our DFT code", "known_error": "In our tests on 74 crystals, none a known magnet or with a U, 83 quadrupole couplings lay typically 10% from the measured ones, but small ones can be far off, and in four salts with nearly degenerate d orbitals Fe's Mössbauer splittings were mostly 1.6 to 3 times too large."}, "notes": ["The gradients are for atoms at rest. Vzz is the tensor's principal value of largest size. A coupling is the size of eQVzz/h, for the isotope's tabulated quadrupole moment Q (Stone, IAEA, INDC(NDS)-0833, 2021). A site's number counts its element's sites in the structure's order.", "The gradient at Ni is less sure than the known error says. In our repeats of gradients over 0.3 × 10²¹ V/m² that passed our other checks, our DFT code's and VASP's sizes differed by over a quarter at 17 of 48 sites of Ni and 12 of 44 of Ir, against 4% of all others.", "The gradients are those of the magnetic state, whose order, uneven filling of the orbitals or slight distortion can give a site a gradient or an asymmetry that the structure's symmetry forbids. Where it makes a site's atoms differ, the largest is given. An NQR line leaves out the hyperfine field of that order, which would split it.", "The remaining notes are on the crystal's structure and ground state.", "In our tests on five chlorides and bromides, the gap in r²SCAN with a U was up to 1.5 eV too narrow. We have tested no fluoride, whose gap may be several eV too narrow.", "r²SCAN+U can choose the wrong magnetic order, or give one to a crystal that really has none.", "Where Cu is beyond divalent, the gap and the moments can be false: r²SCAN with a U gave both to LaCuO₃, whose films are paramagnetic metals (Wang et al., arXiv:2504.07369, 2025)."], "caution": "Some of these results are doubtful; see the notes after them.", "structure": {"cell": {"a": 4.597, "c": 9.406}, "sites": [["Cu", "2a", 0, 0, 0], ["Mg", "2a", 0, 0, 0.3324], ["Ni", "2a", 0, 0, 0.6676], ["F", "4c", 0.2023, 0.2023, 0.4979], ["F", "4c", 0.198, 0.198, 0.1717], ["F", "4c", 0.2006, 0.2006, 0.8297]], "relaxed_in": "r²SCAN+U (U = 3 eV on Cu and 2.4 eV on Ni)", "starting_structure": "a calculated one from the Alexandria database"}, "values": {"sites": {"Cu": {"Vzz_1e21_V_per_m2": 31.4, "asymmetry": 0.21, "Vzz_axis": "at right angles to c (towards a neighbouring F)", "isotope": "63Cu", "quadrupole_coupling_size_MHz": 167, "highest_NQR_line_MHz": 84.2}, "Mg": {"Vzz_1e21_V_per_m2": -1.02, "asymmetry": 0.88, "isotope": "25Mg", "quadrupole_coupling_size_MHz": 4.9, "highest_NQR_line_MHz": 1.32}, "Ni": {"Vzz_1e21_V_per_m2": -3.72, "asymmetry": 0.03, "isotope": "61Ni", "quadrupole_coupling_size_MHz": 14.6, "highest_NQR_line_MHz": 7.28}, "F1": {"Vzz_1e21_V_per_m2": 8.93, "asymmetry": 0.95}, "F2": {"Vzz_1e21_V_per_m2": -7.56, "asymmetry": 0.73}, "F3": {"Vzz_1e21_V_per_m2": -7.35, "asymmetry": 0.28}}}, "ground_state": {"method": "r²SCAN+U", "program": "our DFT code", "energy_above_hull_meV_per_atom": 16, "magnetic_order": "antiferromagnetic", "kind_of_order_is_decided_in_this_method": false}, "notes_on_the_results": {"notes": ["By Löwdin's projections, Cu's d orbitals hold 9.13 electrons, and dxy + dx²−y² − (dxz + dyz)/2 − dz² is +0.82, with z along the axis of Vzz. These counts move charge from anions to cations, so they compare only between sites with like neighbours, and to about 0.03 electron. A positive imbalance makes Vzz more positive, but uneven p orbitals, which aren't counted, often outweigh it.", "Where the asymmetry is near 1, Vzz's sign and axis say little.", "The remaining notes are on the crystal's structure and ground state.", "The magnetic order is undecided, since the lowest states are too close to rank with confidence.", "The electrons with a U may settle in several states, and this is the lowest that a search found in this cell."]}, "run_times": {"this_property": ["Our DFT code, r²SCAN+U single point with electric field gradients (18 atoms, 192 k-points, spin-polarised): 34 s on 16 vCPUs (AMD EPYC).", "Our DFT code, r²SCAN+U single point (18 atoms, 192 k-points, spin-polarised): 35 s on 16 vCPUs (AMD EPYC).", "Together these used 18 vCPU-minutes."]}}